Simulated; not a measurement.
{"material": "amorphous Ti₀.₅Y₀.₅O₁.₂₇N₀.₃₂ on 4H-SiC", "family": "amorphous insulators on GaN and silicon carbide", "design": {"channel": "4H-SiC", "host": "Y", "guest": "Ti", "share": 0.5, "nitrogen": 0.2}, "what": "one periodic stack of partly crystallised Ti₀.₅Y₀.₅O₁.₂₇N₀.₃₂ and 4H-SiC(0001), with two interfaces", "formula": "Ti19Y19C120H24N15O56Si120", "method": "Quenched from the melt with the learned potential PET-MAD, and partly relaxed in r²SCAN with the channel's inner planes held. The barriers use this stack's line-up, HSE06 edges for the channel, and dielectric-dependent PBE0 edges for the vibrating glass. The channel is two mirrored halves, whose backs are capped with hydrogen and face each other across a gap.", "check_against_measurements": {"summary": "Barriers for holes were compared with 18 photoemission values from three groups, mostly of simple oxides on GaN. A change of insulator within one group's values was 0.63 eV off, against 1.03 eV for predicting no change, but among the metal oxides alone it was hardly better than predicting no change. Barriers for electrons failed the same check (1.6 eV off, no better than no change), and oxynitrides, the interface's own dipole and the other properties are unchecked.", "properties": {"barrier for holes": {"bar": "missed, with an error in a change of 0.63 eV, where 0.5 was allowed and predicting no change gives 1.03", "least_change_taken_as_resolved": "0.65 eV"}}, "failed": {"barrier for electrons": "an error in a change of 1.63 eV, against a bar of 0.50 and 1.60 for predicting no change"}}, "known_limit": "Against 12 measured cases on GaN and SiC, ten of this method's conduction edges were within about 0.8 eV, as often high as low. MgO's was about 3 eV too low, and that of an oxide of Al and Ti 1.5 eV too high. So a change in the barrier for electrons between insulators was no better than predicting none.", "caveats": ["By our own rule, a cell is partly crystallised if its cations' strongest Bragg peak is over half a perfect crystal's. Glassy ones have 0.15 to 0.4 of it, and some lie between.", "The hybrid's gaps of these glasses can miss those of real films by about 2 eV either way. Silica's is 9.9 eV against a measured 8.9 (Afanas'ev and Stesmans, 2000), and MgO's barriers on GaN are 2.3 eV for holes and 0.1 for electrons, against a measured 1.2 and 2.8 (Supardan and colleagues, 2019)."], "quench_ps": 13.8, "partly_crystallised": true, "strongest_bragg_peak_of_the_cations": 0.518, "barriers_ev": {"electrons": -0.187, "holes": 1.297}, "r2scan_gap_at_one_k_point_ev": 1.879, "largest_force_left_ev_angstrom": 0.507, "structure_from_learned_potential": {"lattice_angstrom": [[9.228, 5.328, 0.0], [-9.228, 5.328, 0.0], [0.0, 0.0, 44.079]], "sites_fractional": [["Si", 0.9998, 0.5048, 0.6236], ["Si", 0.1629, 0.8341, 0.6204], ["Si", 0.0067, 0.0058, 0.6219], ["Si", 0.1679, 0.3394, 0.6229], ["Si", 0.3407, 0.6736, 0.6234], ["Si", 0.3342, 0.1669, 0.622], ["Si", 0.4962, 0.4973, 0.6231], ["Si", 0.6684, 0.8359, 0.6224], ["Si", 0.5001, 0.0041, 0.6214], ["Si", 0.6669, 0.3348, 0.6206], ["Si", 0.8325, 0.6694, 0.6215], ["Si", 0.8346, 0.1704, 0.6215], ["C", 0.1694, 0.6686, 0.6086], ["C", 0.3321, 1.0, 0.6073], ["C", 0.1703, 0.1731, 0.6077], ["C", 0.3344, 0.5044, 0.6083], ["C", 0.5025, 0.8383, 0.6079], ["C", 0.4997, 0.3338, 0.6074], ["C", 0.6642, 0.6659, 0.6083], ["C", 0.8367, 0.0039, 0.6081], ["C", 0.6676, 0.1681, 0.6072], ["C", 0.8343, 0.503, 0.6076], ["C", 0.9981, 0.8355, 0.6068], ["C", 0.0003, 0.3378, 0.6086], ["Si", 0.1672, 0.6665, 0.5651], ["Si", 0.3331, 0.9999, 0.5645], ["Si", 0.1674, 0.1682, 0.5649], ["Si", 0.3336, 0.5008, 0.5651], ["Si", 0.5001, 0.8339, 0.5649], ["Si", 0.4997, 0.3336, 0.5647], ["Si", 0.6659, 0.6662, 0.5651], ["Si", 0.8339, 0.0007, 0.5649], ["Si", 0.6668, 0.1665, 0.5643], ["Si", 0.8337, 0.5007, 0.5647], ["Si", 0.9993, 0.8336, 0.5643], ["Si", 0.0001, 0.3343, 0.5651], ["C", 0.1667, 0.5, 0.5504], ["C", 0.3333, 0.8333, 0.5504], ["C", 0.1667, 1.0, 0.5504], ["C", 0.3333, 0.3333, 0.5504], ["C", 0.5, 0.6667, 0.5504], ["C", 0.5, 0.1667, 0.5504], ["C", 0.6667, 0.5, 0.5504], ["C", 0.8333, 0.8333, 0.5504], ["C", 0.6667, 1.0, 0.5504], ["C", 0.8333, 0.3333, 0.5504], ["C", 0.0, 0.6667, 0.5504], ["C", 0.0, 0.1667, 0.5504], ["Si", 0.1667, 0.5, 0.5075], ["Si", 0.3333, 0.8333, 0.5075], ["Si", 0.1667, 1.0, 0.5075], ["Si", 0.3333, 0.3333, 0.5075], ["Si", 0.5, 0.6667, 0.5075], ["Si", 0.5, 0.1667, 0.5075], ["Si", 0.6667, 0.5, 0.5075], ["Si", 0.8333, 0.8333, 0.5075], ["Si", 0.6667, 1.0, 0.5075], ["Si", 0.8333, 0.3333, 0.5075], ["Si", 0.0, 0.6667, 0.5075], ["Si", 0.0, 0.1667, 0.5075], ["C", 0.1667, 0.6667, 0.4932], ["C", 0.3333, 0.0, 0.4932], ["C", 0.1667, 0.1667, 0.4932], ["C", 0.3333, 0.5, 0.4932], ["C", 0.5, 0.8333, 0.4932], ["C", 0.5, 0.3333, 0.4932], ["C", 0.6667, 0.6667, 0.4932], ["C", 0.8333, 0.0, 0.4932], ["C", 0.6667, 0.1667, 0.4932], ["C", 0.8333, 0.5, 0.4932], ["C", 0.0, 0.8333, 0.4932], ["C", 0.0, 0.3333, 0.4932], ["Si", 0.1667, 0.6667, 0.4503], ["Si", 0.3333, 0.0, 0.4503], ["Si", 0.1667, 0.1667, 0.4503], ["Si", 0.3333, 0.5, 0.4503], ["Si", 0.5, 0.8333, 0.4503], ["Si", 0.5, 0.3333, 0.4503], ["Si", 0.6667, 0.6667, 0.4503], ["Si", 0.8333, 0.0, 0.4503], ["Si", 0.6667, 0.1667, 0.4503], ["Si", 0.8333, 0.5, 0.4503], ["Si", 0.0, 0.8333, 0.4503], ["Si", 0.0, 0.3333, 0.4503], ["C", 1.0, 0.5, 0.4362], ["C", 0.1667, 0.8333, 0.4362], ["C", 0.0, 0.0, 0.4362], ["C", 0.1667, 0.3333, 0.4362], ["C", 0.3333, 0.6667, 0.4362], ["C", 0.3333, 0.1667, 0.4362], ["C", 0.5, 0.5, 0.4362], ["C", 0.6667, 0.8333, 0.4362], ["C", 0.5, 1.0, 0.4362], ["C", 0.6667, 0.3333, 0.4362], ["C", 0.8333, 0.6667, 0.4362], ["C", 0.8333, 0.1667, 0.4362], ["Si", 1.0, 0.5, 0.3932], ["Si", 0.1667, 0.8333, 0.3932], ["Si", 0.0, 0.0, 0.3932], ["Si", 0.1667, 0.3333, 0.3932], ["Si", 0.3333, 0.6667, 0.3932], ["Si", 0.3333, 0.1667, 0.3932], ["Si", 0.5, 0.5, 0.3932], ["Si", 0.6667, 0.8333, 0.3932], ["Si", 0.5, 1.0, 0.3932], ["Si", 0.6667, 0.3333, 0.3932], ["Si", 0.8333, 0.6667, 0.3932], ["Si", 0.8333, 0.1667, 0.3932], ["C", 0.1667, 0.6667, 0.3789], ["C", 0.3333, 0.0, 0.3789], ["C", 0.1667, 0.1667, 0.3789], ["C", 0.3333, 0.5, 0.3789], ["C", 0.5, 0.8333, 0.3789], ["C", 0.5, 0.3333, 0.3789], ["C", 0.6667, 0.6667, 0.3789], ["C", 0.8333, 0.0, 0.3789], ["C", 0.6667, 0.1667, 0.3789], ["C", 0.8333, 0.5, 0.3789], ["C", 0.0, 0.8333, 0.3789], ["C", 0.0, 0.3333, 0.3789], ["H", 0.1667, 0.6667, 0.3546], ["H", 0.3333, 0.0, 0.3546], ["H", 0.1667, 0.1667, 0.3546], ["H", 0.3333, 0.5, 0.3546], ["H", 0.5, 0.8333, 0.3546], ["H", 0.5, 0.3333, 0.3546], ["H", 0.6667, 0.6667, 0.3546], ["H", 0.8333, 0.0, 0.3546], ["H", 0.6667, 0.1667, 0.3546], ["H", 0.8333, 0.5, 0.3546], ["H", 0.0, 0.8333, 0.3546], ["H", 0.0, 0.3333, 0.3546], ["Si", 0.9964, 0.5019, 0.9988], ["Si", 0.1641, 0.8347, 0.9999], ["Si", 0.0039, 0.0061, 0.0005], ["Si", 0.1664, 0.3379, 0.9987], ["Si", 0.3329, 0.67, 0.9999], ["Si", 0.334, 0.1692, 0.0021], ["Si", 0.4999, 0.5022, 0.9993], ["Si", 0.6698, 0.8375, 0.001], ["Si", 0.5007, 0.0013, 0.9996], ["Si", 0.6656, 0.3404, 0.9985], ["Si", 0.8344, 0.6705, 0.9996], ["Si", 0.8338, 0.1671, 0.9973], ["C", 0.1646, 0.6672, 0.0136], ["C", 0.3334, 0.9996, 0.0147], ["C", 0.168, 0.1728, 0.0147], ["C", 0.3337, 0.503, 0.0136], ["C", 0.501, 0.8355, 0.0141], ["C", 0.5013, 0.338, 0.0146], ["C", 0.6667, 0.6682, 0.0137], ["C", 0.8349, 0.0042, 0.0143], ["C", 0.6679, 0.1711, 0.0121], ["C", 0.8327, 0.5034, 0.0139], ["C", 0.9992, 0.8359, 0.0143], ["C", 0.9983, 0.335, 0.0127], ["Si", 0.166, 0.6665, 0.0568], ["Si", 0.3334, 0.9995, 0.0572], ["Si", 0.1667, 0.1681, 0.0572], ["Si", 0.3333, 0.5001, 0.0568], ["Si", 0.5, 0.8338, 0.0571], ["Si", 0.5007, 0.3345, 0.0572], ["Si", 0.6667, 0.6666, 0.057], ["Si", 0.8337, 0.0013, 0.057], ["Si", 0.6671, 0.1677, 0.0562], ["Si", 0.8333, 0.5005, 0.0568], ["Si", 0.9998, 0.8335, 0.0571], ["Si", 0.9995, 0.3333, 0.0563], ["C", 0.1667, 0.5, 0.0713], ["C", 0.3333, 0.8333, 0.0713], ["C", 0.1667, 1.0, 0.0713], ["C", 0.3333, 0.3333, 0.0713], ["C", 0.5, 0.6667, 0.0713], ["C", 0.5, 0.1667, 0.0713], ["C", 0.6667, 0.5, 0.0713], ["C", 0.8333, 0.8333, 0.0713], ["C", 0.6667, 1.0, 0.0713], ["C", 0.8333, 0.3333, 0.0713], ["C", 0.0, 0.6667, 0.0713], ["C", 0.0, 0.1667, 0.0713], ["Si", 0.1667, 0.5, 0.1142], ["Si", 0.3333, 0.8333, 0.1142], ["Si", 0.1667, 1.0, 0.1142], ["Si", 0.3333, 0.3333, 0.1142], ["Si", 0.5, 0.6667, 0.1142], ["Si", 0.5, 0.1667, 0.1142], ["Si", 0.6667, 0.5, 0.1142], ["Si", 0.8333, 0.8333, 0.1142], ["Si", 0.6667, 1.0, 0.1142], ["Si", 0.8333, 0.3333, 0.1142], ["Si", 0.0, 0.6667, 0.1142], ["Si", 0.0, 0.1667, 0.1142], ["C", 0.1667, 0.6667, 0.1286], ["C", 0.3333, 0.0, 0.1286], ["C", 0.1667, 0.1667, 0.1286], ["C", 0.3333, 0.5, 0.1286], ["C", 0.5, 0.8333, 0.1286], ["C", 0.5, 0.3333, 0.1286], ["C", 0.6667, 0.6667, 0.1286], ["C", 0.8333, 0.0, 0.1286], ["C", 0.6667, 0.1667, 0.1286], ["C", 0.8333, 0.5, 0.1286], ["C", 0.0, 0.8333, 0.1286], ["C", 0.0, 0.3333, 0.1286], ["Si", 0.1667, 0.6667, 0.1714], ["Si", 0.3333, 0.0, 0.1714], ["Si", 0.1667, 0.1667, 0.1714], ["Si", 0.3333, 0.5, 0.1714], ["Si", 0.5, 0.8333, 0.1714], ["Si", 0.5, 0.3333, 0.1714], ["Si", 0.6667, 0.6667, 0.1714], ["Si", 0.8333, 0.0, 0.1714], ["Si", 0.6667, 0.1667, 0.1714], ["Si", 0.8333, 0.5, 0.1714], ["Si", 0.0, 0.8333, 0.1714], ["Si", 0.0, 0.3333, 0.1714], ["C", 1.0, 0.5, 0.1855], ["C", 0.1667, 0.8333, 0.1855], ["C", 0.0, 0.0, 0.1855], ["C", 0.1667, 0.3333, 0.1855], ["C", 0.3333, 0.6667, 0.1855], ["C", 0.3333, 0.1667, 0.1855], ["C", 0.5, 0.5, 0.1855], ["C", 0.6667, 0.8333, 0.1855], ["C", 0.5, 1.0, 0.1855], ["C", 0.6667, 0.3333, 0.1855], ["C", 0.8333, 0.6667, 0.1855], ["C", 0.8333, 0.1667, 0.1855], ["Si", 1.0, 0.5, 0.2285], ["Si", 0.1667, 0.8333, 0.2285], ["Si", 0.0, 0.0, 0.2285], ["Si", 0.1667, 0.3333, 0.2285], ["Si", 0.3333, 0.6667, 0.2285], ["Si", 0.3333, 0.1667, 0.2285], ["Si", 0.5, 0.5, 0.2285], ["Si", 0.6667, 0.8333, 0.2285], ["Si", 0.5, 1.0, 0.2285], ["Si", 0.6667, 0.3333, 0.2285], ["Si", 0.8333, 0.6667, 0.2285], ["Si", 0.8333, 0.1667, 0.2285], ["C", 0.1667, 0.6667, 0.2428], ["C", 0.3333, 0.0, 0.2428], ["C", 0.1667, 0.1667, 0.2428], ["C", 0.3333, 0.5, 0.2428], ["C", 0.5, 0.8333, 0.2428], ["C", 0.5, 0.3333, 0.2428], ["C", 0.6667, 0.6667, 0.2428], ["C", 0.8333, 0.0, 0.2428], ["C", 0.6667, 0.1667, 0.2428], ["C", 0.8333, 0.5, 0.2428], ["C", 0.0, 0.8333, 0.2428], ["C", 0.0, 0.3333, 0.2428], ["H", 0.1667, 0.6667, 0.2671], ["H", 0.3333, 0.0, 0.2671], ["H", 0.1667, 0.1667, 0.2671], ["H", 0.3333, 0.5, 0.2671], ["H", 0.5, 0.8333, 0.2671], ["H", 0.5, 0.3333, 0.2671], ["H", 0.6667, 0.6667, 0.2671], ["H", 0.8333, 0.0, 0.2671], ["H", 0.6667, 0.1667, 0.2671], ["H", 0.8333, 0.5, 0.2671], ["H", 0.0, 0.8333, 0.2671], ["H", 0.0, 0.3333, 0.2671], ["Ti", 0.2674, 0.7503, 0.7458], ["O", 0.3512, 0.536, 0.9071], ["O", 0.4906, 0.9937, 0.9619], ["N", 0.0439, 0.3577, 0.8062], ["N", 0.9801, 0.8664, 0.9055], ["N", 0.3383, 0.1664, 0.9639], ["N", 0.8792, 0.2495, 0.752], ["Y", 0.4773, 0.2134, 0.7503], ["Y", 0.3081, 0.9691, 0.6919], ["Ti", 0.3679, 0.2725, 0.8182], ["Ti", 0.8324, 0.715, 0.8811], ["N", 0.9836, 0.3958, 0.8954], ["Y", 0.032, 0.6726, 0.8077], ["O", 0.5038, 0.4344, 0.7919], ["N", 0.0036, 0.5263, 0.6631], ["N", 0.8316, 0.558, 0.905], ["O", 0.0213, 0.0154, 0.6586], ["O", 0.2748, 0.3991, 0.8407], ["O", 0.1393, 0.6004, 0.8438], ["Ti", 0.8307, 0.4018, 0.7408], ["Y", 0.1823, 0.913, 0.8716], ["O", 0.8139, 0.6492, 0.7947], ["O", 0.3592, 0.6851, 0.6611], ["N", 0.6454, 0.9976, 0.7078], ["Ti", 0.0869, 0.3783, 0.761], ["O", 0.3729, 0.9451, 0.7454], ["O", 0.9874, 0.5011, 0.9612], ["Ti", 0.3342, 0.0103, 0.9467], ["O", 0.5008, 0.0222, 0.6594], ["N", 0.1594, 0.8399, 0.9606], ["O", 0.5496, 0.3721, 0.8448], ["O", 0.4448, 0.6609, 0.8298], ["O", 0.0476, 0.8634, 0.7691], ["O", 0.8369, 0.6663, 0.6593], ["O", 0.1568, 0.7398, 0.7093], ["O", 0.8367, 0.4527, 0.8325], ["O", 0.6463, 0.21, 0.8908], ["Y", 0.8524, 0.969, 0.9317], ["Y", 0.8043, 0.2525, 0.8061], ["Ti", 0.1008, 0.992, 0.7996], ["O", 0.611, 0.9379, 0.8322], ["O", 0.953, 0.9784, 0.8213], ["Y", 0.8282, 0.7668, 0.7514], ["O", 0.829, 0.1633, 0.8522], ["Ti", 0.6313, 0.7853, 0.8203], ["O", 0.333, 0.1547, 0.6588], ["O", 0.1881, 0.9057, 0.8214], ["O", 0.6433, 0.7657, 0.7792], ["O", 0.668, 0.3273, 0.6576], ["Ti", 0.738, 0.0524, 0.747], ["Y", 0.1856, 0.5296, 0.6927], ["O", 0.4785, 0.4008, 0.7244], ["Y", 0.0528, 0.2028, 0.8408], ["Ti", 0.6708, 0.5352, 0.9305], ["O", 0.8354, 0.6708, 0.9615], ["Ti", 0.0064, 0.7364, 0.9324], ["O", 0.0087, 0.0153, 0.9641], ["O", 0.8332, 0.1609, 0.9596], ["N", 0.6677, 0.6825, 0.9096], ["O", 0.338, 0.0669, 0.9076], ["Y", 0.3215, 0.3133, 0.9329], ["O", 0.1252, 0.6987, 0.9039], ["N", 0.3756, 0.6866, 0.7243], ["Ti", 0.2328, 0.5253, 0.8179], ["O", 0.1718, 0.3569, 0.7246], ["Y", 0.1576, 0.5222, 0.9292], ["O", 0.8595, 0.5952, 0.7188], ["Y", 0.4218, 0.9467, 0.8068], ["O", 0.4836, 0.4761, 0.6602], ["N", 0.723, 0.3769, 0.7751], ["O", 0.6291, 0.0548, 0.779], ["O", 0.1906, 0.1929, 0.7963], ["O", 0.6977, 0.7, 0.8483], ["Ti", 0.466, 0.2104, 0.875], ["O", 0.172, 0.3513, 0.9611], ["O", 0.5134, 0.379, 0.9045], ["O", 0.5025, 0.5017, 0.9613], ["O", 0.2853, 0.1151, 0.7199], ["O", 0.1437, 0.8321, 0.6576], ["Y", 0.469, 0.5677, 0.7528], ["N", 0.667, 0.8356, 0.6607], ["Ti", 0.9959, 0.6709, 0.6824], ["Y", 0.2891, 0.2821, 0.6926], ["O", 0.1692, 0.3519, 0.66], ["O", 0.4561, 0.0341, 0.856], ["O", 0.2784, 0.5, 0.7784], ["O", 0.8652, 0.9819, 0.7376], ["O", 0.2561, 0.7269, 0.7893], ["Y", 0.5095, 0.7464, 0.9296], ["O", 0.8289, 0.1739, 0.66], ["O", 0.6767, 0.8428, 0.9637], ["O", 0.6569, 0.9512, 0.9014], ["O", 0.4198, 0.1514, 0.7987], ["N", 0.2842, 0.167, 0.8574], ["Y", 0.8578, 0.0043, 0.6866], ["O", 0.6703, 0.3621, 0.9614], ["N", 0.6691, 0.2786, 0.715], ["O", 0.9721, 0.7201, 0.8544], ["Ti", 0.649, 0.0573, 0.8697], ["Y", 0.7955, 0.31, 0.9291], ["Ti", 0.9783, 0.5336, 0.8731], ["O", 0.3336, 0.6721, 0.9627], ["Ti", 0.6908, 0.4722, 0.8082], ["O", 0.0575, 0.5286, 0.7479], ["Y", 0.6544, 0.489, 0.6907], ["Ti", 0.5424, 0.7821, 0.6936], ["O", 0.6437, 0.7016, 0.7149], ["Y", 0.4822, 0.5295, 0.8683], ["Ti", 0.6681, 0.1631, 0.6827]]}, "structure_after_r2scan": {"lattice_angstrom": [[9.228, 5.328, 0.0], [-9.228, 5.328, 0.0], [0.0, 0.0, 44.079]], "sites_fractional": [["Si", 0.9995, 0.5013, 0.6233], ["Si", 0.1615, 0.8301, 0.6207], ["Si", 0.0058, 0.003, 0.6223], ["Si", 0.1683, 0.3364, 0.6222], ["Si", 0.3391, 0.6695, 0.6239], ["Si", 0.3339, 0.1628, 0.6218], ["Si", 0.4958, 0.4943, 0.623], ["Si", 0.6689, 0.8333, 0.6233], ["Si", 0.4991, 0.9995, 0.6211], ["Si", 0.6661, 0.3314, 0.6207], ["Si", 0.8316, 0.6656, 0.6216], ["Si", 0.8336, 0.1678, 0.6215], ["C", 0.1686, 0.6658, 0.6087], ["C", 0.3312, 0.996, 0.6074], ["C", 0.17, 0.1696, 0.6078], ["C", 0.3344, 0.502, 0.6081], ["C", 0.5021, 0.8346, 0.6083], ["C", 0.4995, 0.3309, 0.6075], ["C", 0.6642, 0.6637, 0.6086], ["C", 0.8362, 0.0016, 0.6085], ["C", 0.6665, 0.1651, 0.6072], ["C", 0.8334, 0.4996, 0.6078], ["C", 0.9975, 0.8327, 0.6072], ["C", 0.9997, 0.3345, 0.6085], ["Si", 0.1672, 0.666, 0.5652], ["Si", 0.3328, 0.999, 0.5645], ["Si", 0.1674, 0.1675, 0.5649], ["Si", 0.3337, 0.5006, 0.5651], ["Si", 0.5001, 0.8332, 0.5651], ["Si", 0.4996, 0.3331, 0.5647], ["Si", 0.6659, 0.6659, 0.5652], ["Si", 0.8338, 0.0003, 0.5651], ["Si", 0.6666, 0.166, 0.5643], ["Si", 0.8335, 0.5, 0.5648], ["Si", 0.9991, 0.8332, 0.5646], ["Si", 0.9999, 0.3337, 0.565], ["C", 0.1667, 0.5, 0.5504], ["C", 0.3333, 0.8333, 0.5504], ["C", 0.1667, 1.0, 0.5504], ["C", 0.3333, 0.3333, 0.5504], ["C", 0.5, 0.6667, 0.5504], ["C", 0.5, 0.1667, 0.5504], ["C", 0.6667, 0.5, 0.5504], ["C", 0.8333, 0.8333, 0.5504], ["C", 0.6667, 1.0, 0.5504], ["C", 0.8333, 0.3333, 0.5504], ["C", 0.0, 0.6667, 0.5504], ["C", 0.0, 0.1667, 0.5504], ["Si", 0.1667, 0.5, 0.5075], ["Si", 0.3333, 0.8333, 0.5075], ["Si", 0.1667, 1.0, 0.5075], ["Si", 0.3333, 0.3333, 0.5075], ["Si", 0.5, 0.6667, 0.5075], ["Si", 0.5, 0.1667, 0.5075], ["Si", 0.6667, 0.5, 0.5075], ["Si", 0.8333, 0.8333, 0.5075], ["Si", 0.6667, 1.0, 0.5075], ["Si", 0.8333, 0.3333, 0.5075], ["Si", 0.0, 0.6667, 0.5075], ["Si", 0.0, 0.1667, 0.5075], ["C", 0.1667, 0.6667, 0.4932], ["C", 0.3333, 0.0, 0.4932], ["C", 0.1667, 0.1667, 0.4932], ["C", 0.3333, 0.5, 0.4932], ["C", 0.5, 0.8333, 0.4932], ["C", 0.5, 0.3333, 0.4932], ["C", 0.6667, 0.6667, 0.4932], ["C", 0.8333, 0.0, 0.4932], ["C", 0.6667, 0.1667, 0.4932], ["C", 0.8333, 0.5, 0.4932], ["C", 0.0, 0.8333, 0.4932], ["C", 0.0, 0.3333, 0.4932], ["Si", 0.1667, 0.6667, 0.4503], ["Si", 0.3333, 0.0, 0.4503], ["Si", 0.1667, 0.1667, 0.4503], ["Si", 0.3333, 0.5, 0.4503], ["Si", 0.5, 0.8333, 0.4503], ["Si", 0.5, 0.3333, 0.4503], ["Si", 0.6667, 0.6667, 0.4503], ["Si", 0.8333, 0.0, 0.4503], ["Si", 0.6667, 0.1667, 0.4503], ["Si", 0.8333, 0.5, 0.4503], ["Si", 0.0, 0.8333, 0.4503], ["Si", 0.0, 0.3333, 0.4503], ["C", 1.0, 0.5, 0.4362], ["C", 0.1667, 0.8333, 0.4362], ["C", 0.0, 0.0, 0.4362], ["C", 0.1667, 0.3333, 0.4362], ["C", 0.3333, 0.6667, 0.4362], ["C", 0.3333, 0.1667, 0.4362], ["C", 0.5, 0.5, 0.4362], ["C", 0.6667, 0.8333, 0.4362], ["C", 0.5, 1.0, 0.4362], ["C", 0.6667, 0.3333, 0.4362], ["C", 0.8333, 0.6667, 0.4362], ["C", 0.8333, 0.1667, 0.4362], ["Si", 1.0, 0.5, 0.3932], ["Si", 0.1667, 0.8333, 0.3932], ["Si", 0.0, 0.0, 0.3932], ["Si", 0.1667, 0.3333, 0.3932], ["Si", 0.3333, 0.6667, 0.3932], ["Si", 0.3333, 0.1667, 0.3932], ["Si", 0.5, 0.5, 0.3932], ["Si", 0.6667, 0.8333, 0.3932], ["Si", 0.5, 1.0, 0.3932], ["Si", 0.6667, 0.3333, 0.3932], ["Si", 0.8333, 0.6667, 0.3932], ["Si", 0.8333, 0.1667, 0.3932], ["C", 0.1667, 0.6667, 0.3789], ["C", 0.3333, 0.0, 0.3789], ["C", 0.1667, 0.1667, 0.3789], ["C", 0.3333, 0.5, 0.3789], ["C", 0.5, 0.8333, 0.3789], ["C", 0.5, 0.3333, 0.3789], ["C", 0.6667, 0.6667, 0.3789], ["C", 0.8333, 0.0, 0.3789], ["C", 0.6667, 0.1667, 0.3789], ["C", 0.8333, 0.5, 0.3789], ["C", 0.0, 0.8333, 0.3789], ["C", 0.0, 0.3333, 0.3789], ["H", 0.1667, 0.6667, 0.3546], ["H", 0.3333, 0.0, 0.3546], ["H", 0.1667, 0.1667, 0.3546], ["H", 0.3333, 0.5, 0.3546], ["H", 0.5, 0.8333, 0.3546], ["H", 0.5, 0.3333, 0.3546], ["H", 0.6667, 0.6667, 0.3546], ["H", 0.8333, 0.0, 0.3546], ["H", 0.6667, 0.1667, 0.3546], ["H", 0.8333, 0.5, 0.3546], ["H", 0.0, 0.8333, 0.3546], ["H", 0.0, 0.3333, 0.3546], ["Si", 0.9953, 0.4996, 0.999], ["Si", 0.1632, 0.832, 0.9994], ["Si", 0.0027, 0.0036, 0.0004], ["Si", 0.1655, 0.3347, 0.9991], ["Si", 0.3317, 0.6671, 0.9998], ["Si", 0.3324, 0.1646, 0.0004], ["Si", 0.4987, 0.4995, 0.9995], ["Si", 0.6683, 0.8339, 0.0012], ["Si", 0.4993, 0.9988, 0.9996], ["Si", 0.6645, 0.337, 0.9986], ["Si", 0.8325, 0.6671, 0.9998], ["Si", 0.8327, 0.1639, 0.9979], ["C", 0.1639, 0.6652, 0.0134], ["C", 0.3321, 0.9974, 0.0143], ["C", 0.168, 0.17, 0.0143], ["C", 0.3329, 0.5008, 0.0136], ["C", 0.4999, 0.8331, 0.014], ["C", 0.4989, 0.3338, 0.0139], ["C", 0.6656, 0.6653, 0.0139], ["C", 0.8337, 0.001, 0.0144], ["C", 0.6666, 0.1683, 0.0122], ["C", 0.8315, 0.5007, 0.0139], ["C", 0.9984, 0.8334, 0.0139], ["C", 0.9977, 0.333, 0.0128], ["Si", 0.1659, 0.6663, 0.0567], ["Si", 0.3329, 0.9991, 0.057], ["Si", 0.167, 0.1676, 0.057], ["Si", 0.3332, 0.4998, 0.0568], ["Si", 0.4998, 0.8333, 0.057], ["Si", 0.4999, 0.3335, 0.0569], ["Si", 0.6665, 0.6659, 0.057], ["Si", 0.8335, 0.0006, 0.057], ["Si", 0.6668, 0.1671, 0.0562], ["Si", 0.833, 0.5, 0.0568], ["Si", 0.9996, 0.833, 0.0569], ["Si", 0.9994, 0.333, 0.0564], ["C", 0.1667, 0.5, 0.0713], ["C", 0.3333, 0.8333, 0.0713], ["C", 0.1667, 1.0, 0.0713], ["C", 0.3333, 0.3333, 0.0713], ["C", 0.5, 0.6667, 0.0713], ["C", 0.5, 0.1667, 0.0713], ["C", 0.6667, 0.5, 0.0713], ["C", 0.8333, 0.8333, 0.0713], ["C", 0.6667, 1.0, 0.0713], ["C", 0.8333, 0.3333, 0.0713], ["C", 0.0, 0.6667, 0.0713], ["C", 0.0, 0.1667, 0.0713], ["Si", 0.1667, 0.5, 0.1142], ["Si", 0.3333, 0.8333, 0.1142], ["Si", 0.1667, 1.0, 0.1142], ["Si", 0.3333, 0.3333, 0.1142], ["Si", 0.5, 0.6667, 0.1142], ["Si", 0.5, 0.1667, 0.1142], ["Si", 0.6667, 0.5, 0.1142], ["Si", 0.8333, 0.8333, 0.1142], ["Si", 0.6667, 1.0, 0.1142], ["Si", 0.8333, 0.3333, 0.1142], ["Si", 0.0, 0.6667, 0.1142], ["Si", 0.0, 0.1667, 0.1142], ["C", 0.1667, 0.6667, 0.1286], ["C", 0.3333, 0.0, 0.1286], ["C", 0.1667, 0.1667, 0.1286], ["C", 0.3333, 0.5, 0.1286], ["C", 0.5, 0.8333, 0.1286], ["C", 0.5, 0.3333, 0.1286], ["C", 0.6667, 0.6667, 0.1286], ["C", 0.8333, 0.0, 0.1286], ["C", 0.6667, 0.1667, 0.1286], ["C", 0.8333, 0.5, 0.1286], ["C", 0.0, 0.8333, 0.1286], ["C", 0.0, 0.3333, 0.1286], ["Si", 0.1667, 0.6667, 0.1714], ["Si", 0.3333, 0.0, 0.1714], ["Si", 0.1667, 0.1667, 0.1714], ["Si", 0.3333, 0.5, 0.1714], ["Si", 0.5, 0.8333, 0.1714], ["Si", 0.5, 0.3333, 0.1714], ["Si", 0.6667, 0.6667, 0.1714], ["Si", 0.8333, 0.0, 0.1714], ["Si", 0.6667, 0.1667, 0.1714], ["Si", 0.8333, 0.5, 0.1714], ["Si", 0.0, 0.8333, 0.1714], ["Si", 0.0, 0.3333, 0.1714], ["C", 1.0, 0.5, 0.1855], ["C", 0.1667, 0.8333, 0.1855], ["C", 0.0, 0.0, 0.1855], ["C", 0.1667, 0.3333, 0.1855], ["C", 0.3333, 0.6667, 0.1855], ["C", 0.3333, 0.1667, 0.1855], ["C", 0.5, 0.5, 0.1855], ["C", 0.6667, 0.8333, 0.1855], ["C", 0.5, 1.0, 0.1855], ["C", 0.6667, 0.3333, 0.1855], ["C", 0.8333, 0.6667, 0.1855], ["C", 0.8333, 0.1667, 0.1855], ["Si", 1.0, 0.5, 0.2285], ["Si", 0.1667, 0.8333, 0.2285], ["Si", 0.0, 0.0, 0.2285], ["Si", 0.1667, 0.3333, 0.2285], ["Si", 0.3333, 0.6667, 0.2285], ["Si", 0.3333, 0.1667, 0.2285], ["Si", 0.5, 0.5, 0.2285], ["Si", 0.6667, 0.8333, 0.2285], ["Si", 0.5, 1.0, 0.2285], ["Si", 0.6667, 0.3333, 0.2285], ["Si", 0.8333, 0.6667, 0.2285], ["Si", 0.8333, 0.1667, 0.2285], ["C", 0.1667, 0.6667, 0.2428], ["C", 0.3333, 0.0, 0.2428], ["C", 0.1667, 0.1667, 0.2428], ["C", 0.3333, 0.5, 0.2428], ["C", 0.5, 0.8333, 0.2428], ["C", 0.5, 0.3333, 0.2428], ["C", 0.6667, 0.6667, 0.2428], ["C", 0.8333, 0.0, 0.2428], ["C", 0.6667, 0.1667, 0.2428], ["C", 0.8333, 0.5, 0.2428], ["C", 0.0, 0.8333, 0.2428], ["C", 0.0, 0.3333, 0.2428], ["H", 0.1667, 0.6667, 0.2671], ["H", 0.3333, 0.0, 0.2671], ["H", 0.1667, 0.1667, 0.2671], ["H", 0.3333, 0.5, 0.2671], ["H", 0.5, 0.8333, 0.2671], ["H", 0.5, 0.3333, 0.2671], ["H", 0.6667, 0.6667, 0.2671], ["H", 0.8333, 0.0, 0.2671], ["H", 0.6667, 0.1667, 0.2671], ["H", 0.8333, 0.5, 0.2671], ["H", 0.0, 0.8333, 0.2671], ["H", 0.0, 0.3333, 0.2671], ["Ti", 0.2652, 0.7362, 0.7458], ["O", 0.3447, 0.5233, 0.9063], ["O", 0.4882, 0.9898, 0.9619], ["N", 0.0282, 0.3341, 0.805], ["N", 0.9662, 0.8472, 0.9069], ["N", 0.3352, 0.1558, 0.9616], ["N", 0.8429, 0.1984, 0.7546], ["Y", 0.4552, 0.2102, 0.7516], ["Y", 0.3084, 0.9568, 0.6912], ["Ti", 0.3536, 0.2712, 0.8183], ["Ti", 0.8224, 0.7045, 0.8813], ["N", 0.9792, 0.3747, 0.8953], ["Y", 0.0181, 0.6549, 0.8101], ["O", 0.4894, 0.3963, 0.7878], ["N", 0.0014, 0.5172, 0.6631], ["N", 0.8242, 0.5417, 0.9057], ["O", 0.0203, 0.0131, 0.6591], ["O", 0.2795, 0.3996, 0.8375], ["O", 0.1238, 0.5671, 0.8429], ["Ti", 0.8055, 0.3502, 0.7426], ["Y", 0.153, 0.9135, 0.8725], ["O", 0.8009, 0.6123, 0.7898], ["O", 0.3525, 0.6777, 0.6616], ["N", 0.642, 0.9731, 0.7116], ["Ti", 0.0597, 0.3282, 0.7567], ["O", 0.3787, 0.928, 0.7517], ["O", 0.9853, 0.5005, 0.9612], ["Ti", 0.3345, 0.0006, 0.9443], ["O", 0.5003, 0.0132, 0.6595], ["N", 0.1584, 0.8326, 0.9597], ["O", 0.5439, 0.3759, 0.8429], ["O", 0.4552, 0.6407, 0.8094], ["O", 0.0487, 0.8499, 0.7771], ["O", 0.8357, 0.6579, 0.6595], ["O", 0.1536, 0.7322, 0.7112], ["O", 0.8227, 0.4297, 0.8311], ["O", 0.6345, 0.1825, 0.8933], ["Y", 0.8485, 0.9618, 0.9327], ["Y", 0.7842, 0.218, 0.8084], ["Ti", 0.1356, 0.9877, 0.8056], ["O", 0.5307, 0.863, 0.8448], ["O", 0.0127, 0.9669, 0.8375], ["Y", 0.8486, 0.7584, 0.7496], ["O", 0.8132, 0.106, 0.8501], ["Ti", 0.6226, 0.7941, 0.8173], ["O", 0.334, 0.1458, 0.6586], ["O", 0.2001, 0.8717, 0.8269], ["O", 0.685, 0.7919, 0.7751], ["O", 0.6655, 0.3194, 0.6581], ["Ti", 0.7257, 0.9878, 0.7511], ["Y", 0.1753, 0.5107, 0.6928], ["O", 0.4613, 0.3917, 0.7245], ["Y", 0.055, 0.1926, 0.843], ["Ti", 0.6705, 0.5219, 0.9304], ["O", 0.8314, 0.6638, 0.9615], ["Ti", 0.9995, 0.7173, 0.9334], ["O", 0.0081, 0.0131, 0.964], ["O", 0.8317, 0.1551, 0.9603], ["N", 0.6568, 0.6628, 0.9082], ["O", 0.3458, 0.032, 0.9031], ["Y", 0.3266, 0.3184, 0.9334], ["O", 0.1142, 0.6775, 0.904], ["N", 0.3704, 0.6689, 0.7252], ["Ti", 0.2084, 0.4985, 0.8113], ["O", 0.1178, 0.294, 0.719], ["Y", 0.1531, 0.5106, 0.9301], ["O", 0.8559, 0.585, 0.7179], ["Y", 0.41, 0.9273, 0.806], ["O", 0.4834, 0.4722, 0.66], ["N", 0.6901, 0.3216, 0.7765], ["O", 0.6348, 0.9878, 0.7905], ["O", 0.1636, 0.1763, 0.8003], ["O", 0.6895, 0.712, 0.8467], ["Ti", 0.4808, 0.2073, 0.8723], ["O", 0.1716, 0.3463, 0.9614], ["O", 0.5103, 0.3673, 0.903], ["O", 0.5002, 0.4986, 0.9613], ["O", 0.2769, 0.0952, 0.7194], ["O", 0.1419, 0.8232, 0.6581], ["Y", 0.4761, 0.5692, 0.7571], ["N", 0.6725, 0.8362, 0.6617], ["Ti", 0.9904, 0.6589, 0.6827], ["Y", 0.2805, 0.2653, 0.6915], ["O", 0.17, 0.3468, 0.6593], ["O", 0.532, 0.1037, 0.8429], ["O", 0.2508, 0.4507, 0.7717], ["O", 0.8831, 0.9709, 0.7359], ["O", 0.228, 0.6833, 0.7879], ["Y", 0.5076, 0.7341, 0.9299], ["O", 0.8242, 0.1714, 0.6602], ["O", 0.6742, 0.8334, 0.964], ["O", 0.6549, 0.9404, 0.9043], ["O", 0.3533, 0.1082, 0.7967], ["N", 0.292, 0.1619, 0.857], ["Y", 0.8683, 0.0193, 0.6881], ["O", 0.6679, 0.3555, 0.9612], ["N", 0.6481, 0.2565, 0.7149], ["O", 0.9563, 0.6936, 0.8554], ["Ti", 0.6411, 0.0323, 0.87], ["Y", 0.7873, 0.293, 0.9295], ["Ti", 0.9818, 0.522, 0.8744], ["O", 0.3307, 0.6667, 0.9624], ["Ti", 0.6817, 0.4418, 0.8067], ["O", 0.0252, 0.47, 0.7416], ["Y", 0.6474, 0.4848, 0.6918], ["Ti", 0.5484, 0.7725, 0.6944], ["O", 0.6409, 0.6851, 0.7163], ["Y", 0.4836, 0.5277, 0.8679], ["Ti", 0.6613, 0.1598, 0.6817]]}, "definitions": "The barrier for holes is the channel's valence edge less the insulator's, and that for electrons is the insulator's conduction edge less the channel's. By our own rule, the glass's valence edge passes over one filled level for every 20 anions, which in oxides usually puts it 0.2 to 0.7 eV under the highest, and with nitrogen can put it further. Its conduction edge passes over up to as many empty levels that are spread over fewer than ten atoms.", "run_times": ["r²SCAN and HSE06 on the channel's crystal (8 atoms): 8 s on 16 vCPUs (Intel Xeon).", "melt, quench and vibrations of the glass with PET-MAD, 6 runs (104 atoms): 1,486 to 3,245 s each on 4 vCPUs (AMD EPYC).", "r²SCAN relaxation of the glass in the DFT code, 6 runs (104 atoms): 222 to 560 s each on 16 vCPUs (AMD EPYC).", "levels of the glass in the DFT code, once with HSE06 and twice with dielectric-dependent PBE0, 6 runs (104 atoms): 264 to 636 s each on 16 vCPUs (AMD EPYC, Intel Xeon).", "melt and quench of the insulator on the channel with PET-MAD, 10 runs (277 atoms): 1,412 to 1,787 s each on 16 vCPUs (AMD EPYC).", "r²SCAN relaxation of the stack in the DFT code, 10 runs (373 atoms): 237 to 452 s each on 16 vCPUs (AMD EPYC, Intel Xeon)."]}